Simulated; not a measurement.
{"material": "amorphous Zr₆₇Cu₂₈Al₅", "nominal_atomic_percent": {"Al": 5.0, "Cu": 28.0, "Zr": 67.0}, "how_its_cells_were_made": "The learned potential PET-MAD-S 1.6 cooled 6 melts of about 100 atoms (starting temperature 2000 to 2400 K) at 23 to 27 K/ps, with its pressure corrected to DFT's, to 45% of their starting temperature, and then to 300 K in a few ps. VASP, in r²SCAN at one k-point, without spin, then relaxed each glass's atoms and volume at 0 K. So fast a quench leaves more disorder than a real glass has, and the composition may really crystallise or unmix.", "cell": "Number 2 of 6. One cell's values scatter about the glass's.", "atoms_in_the_cell": {"Al": 5, "Cu": 29, "Zr": 69}, "structure": {"method": "A learned potential's quench, relaxed in r²SCAN by VASP.", "cubic_cell_side_angstrom": 12.644, "positions_angstrom": {"Al": [[0.15, 10.81, 1.07], [1.63, 0.46, 0.09], [10.63, 0.41, 9.08], [4.28, 10.58, 10.2], [11.0, 12.46, 4.76]], "Cu": [[6.16, 3.21, 9.47], [8.96, 7.63, 11.08], [3.79, 6.93, 0.82], [6.95, 2.01, 5.16], [1.81, 8.57, 3.39], [3.93, 7.87, 5.87], [5.06, 3.42, 1.53], [3.38, 2.35, 6.46], [6.36, 10.44, 11.69], [2.69, 2.76, 11.93], [0.78, 10.56, 6.79], [8.19, 6.73, 8.68], [9.83, 8.92, 8.97], [2.04, 5.79, 11.97], [2.87, 5.75, 9.46], [9.66, 3.95, 5.51], [12.2, 8.44, 8.14], [7.68, 11.45, 2.61], [3.29, 0.51, 10.69], [6.03, 10.28, 1.41], [5.4, 3.76, 6.95], [5.9, 9.24, 5.21], [3.93, 9.54, 0.24], [9.67, 6.03, 6.92], [12.29, 0.53, 7.26], [10.3, 1.76, 0.97], [5.34, 11.07, 3.58], [0.72, 6.12, 8.12], [5.44, 8.02, 7.65]], "Zr": [[11.03, 8.43, 2.19], [7.39, 8.38, 3.06], [7.87, 5.04, 10.88], [7.84, 4.13, 3.7], [6.03, 1.17, 7.45], [9.57, 10.01, 4.34], [1.23, 7.83, 5.99], [12.51, 0.82, 2.5], [5.55, 2.15, 11.92], [7.4, 11.83, 5.26], [8.16, 8.57, 6.67], [3.23, 6.14, 3.98], [9.12, 1.39, 3.38], [6.16, 6.31, 5.44], [6.25, 7.68, 12.58], [11.42, 0.11, 11.87], [2.72, 9.04, 8.3], [3.03, 1.71, 2.25], [0.88, 7.68, 10.37], [3.13, 5.36, 6.84], [3.56, 2.85, 9.18], [5.41, 10.71, 7.52], [6.03, 0.01, 10.06], [5.6, 5.76, 8.88], [6.99, 8.89, 9.71], [0.19, 6.32, 3.09], [8.56, 9.46, 0.48], [10.76, 4.12, 2.46], [2.81, 12.35, 8.06], [10.52, 3.47, 11.45], [11.68, 2.47, 5.02], [10.83, 3.3, 8.36], [4.37, 0.41, 5.01], [10.72, 10.76, 7.01], [1.4, 0.36, 5.15], [2.63, 11.42, 2.51], [8.42, 1.89, 9.96], [10.15, 11.53, 1.79], [1.04, 3.02, 7.39], [0.74, 1.3, 9.96], [4.5, 12.14, 0.2], [12.13, 5.27, 5.93], [2.57, 4.68, 1.62], [7.95, 4.12, 7.56], [8.11, 11.51, 8.18], [11.21, 8.06, 5.61], [7.82, 0.23, 0.05], [1.73, 10.61, 11.26], [4.73, 3.55, 4.3], [3.14, 10.33, 5.41], [8.9, 6.34, 1.06], [4.42, 8.62, 2.81], [7.93, 3.33, 0.88], [0.65, 4.38, 10.26], [9.32, 1.3, 6.68], [0.04, 10.34, 4.01], [9.23, 11.07, 10.68], [3.88, 7.84, 10.82], [10.79, 6.32, 9.47], [11.34, 9.14, 11.77], [6.1, 1.09, 2.52], [1.52, 3.49, 4.2], [5.91, 5.77, 2.24], [1.42, 8.22, 0.76], [12.36, 10.86, 9.34], [9.33, 6.52, 4.28], [11.79, 6.13, 12.57], [0.25, 3.08, 0.44], [4.66, 4.86, 11.74]]}}, "density": {"method": "The volume that VASP's r²SCAN gave after the learned potential's quench.", "known_error": "Against 31 measured amorphous metals it was 3% high on average, and its root-mean-square error in a change was 9%.", "g_per_cm3": 6.8}, "resistivity": {"method": "Calculated by the Kubo–Greenwood formula, in r²SCAN without spin, by our plane-wave PAW DFT code, at 500 eV on a shifted 3×3×3 mesh. The formula's delta function is broadened to a half-width of 0.1 eV at 1/e of its height. The conductivity is averaged over the axes. The structure is VASP's relaxed one, with no thermal motion, so the temperature enters only by the Fermi function. Spin–orbit coupling, localisation beyond the cell, and a real sample's impurities, voids and surfaces are left out.", "known_error": "It narrowly missed our bar on 93 measured amorphous metals with under 40% of Mn, Fe and Co. It was about 10% low on average, and the root-mean-square error of the logarithm was 26% (32% among films), against 53% for one constant. By a split made afterwards, the 71 that are based on transition metals give 21% against 28%, with 83% of clearly different pairs in the right order, where our bar is 85%. All ten that measure over 300 µΩ cm came out at 0.4 to 0.7 of that. Only one of the 93 held nitrogen, and none was a boride or phosphide of an early transition metal.", "at_300_k_microohm_cm": 153.0, "at_other_broadenings_microohm_cm": {"0.05 eV": 158.0, "0.2 eV": 151.0, "0.4 eV": 149.0}, "notes_on_the_results": {"cautions": ["Among the checked alloys that were calculated at 100 to 200 µΩ cm, one constant did as well as this method (22%), so a small difference from another such alloy may not be real."]}}, "density_of_states": {"method": "Our sums over the same levels, in r²SCAN without spin, by our plane-wave PAW DFT code, each broadened by exp(−x²/s²) with s = 0.15 eV, and counting both spins.", "known_error": "It wasn't checked against measurements. A measured Sommerfeld coefficient is larger than the bare one, by the electrons' coupling to vibrations and spins.", "at_the_fermi_level_per_ev_and_atom": 1.0}, "run_times": ["r²SCAN ground state and Kubo–Greenwood sums in our DFT code (103 atoms): 416 s on 16 vCPUs (AMD EPYC)."]}